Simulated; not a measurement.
{"property": "how strain changes a hop's barrier", "host": "monoclinic HfO2", "formula": "HfO2", "defect": "Nb on a site of Hf paired with a vacancy of Hf", "symbol": "Nb_Hf–v_Hf", "method": "Plane-wave PAW DFT, in a supercell of 144 sites with one k-point away from Γ, Gaussian smearing of 0.01 eV and no symmetry, at 0 K and without vibrations, dispersion or spin–orbit coupling. The starts are the lowest form and the highest saddle of the lowest path for long-range travel that a search with elastic bands had found in r²SCAN, without strain and with an older build. That path keeps the vacancy within 5.2 Å of the guest. r²SCAN relaxed the atoms to 0.005 eV/Å without strain, and to 0.01 at each strain of the series. The saddle, to twice those forces, came from a minimum-mode search that tested its curvature and order once but not its ends, and was mostly followed by relaxations across that mode and our own Newton steps along it. HSE06 and PBEsol each moved the atoms again, without strain. Each method has its own lattice and elastic constants, and its cutoff's middle is 570 eV in r²SCAN, 510 eV in HSE06 and 510 eV in PBEsol. Each relaxed cell was searched for lower electronic states. A strained one starts from the unstrained structure and magnetic order, so another form may come lower under strain. Dipoles come from the stress less the perfect supercell's, averaged over the defect's own symmetry. Charged formation energies have Kumagai and Oba's correction, with r²SCAN's static permittivity and its slope in the strain. Their dipoles take the band edge's own slope, in place of the program's estimated offset. A barrier is a plain difference of energies.", "known_error": "This kind missed its check against measurements. The main methods missed five measured migration volumes, all small, by 93% of their mean size on average. Only one was in a host with a gap, germanium, where r²SCAN has the right sign but over twice the size. No saddle's anisotropy was checked. A migration volume can depend on the supercell's size, mostly in oxides and Ge. In r²SCAN a larger supercell changed 13 of 77 migration volumes by over 10% and 0.5 Å³, with a median of 19% among those. Ten of them were among the 32 in oxides, and two among the five in Ge.", "definitions": "Strain and stress are positive in tension. The conventional cell's a lies along x and its b in the plane of x and y, and tensors are listed as xx, yy, zz, yz, xz and xy. The elastic dipole is minus the formation energy's slope in the strain, with the atoms' chemical potentials fixed. The relaxation volume is that energy's slope in the pressure, where 1 Å³ is 6.24 meV/GPa. It's the crystal's change of volume at a fixed number of sites. An atom's listed neighbours are only its nearest, and may leave out bonds that are over about a tenth longer. So these volumes and the series leave out the new site that a vacancy's atom may take elsewhere, which its formation volume and enthalpy would include. A charged defect's values depend on where its electrons go, and have the Fermi level tied to the valence band's top unless they name the conduction band. Where a strain splits either edge, dipoles and slopes take its mean. The barrier is the saddle's energy over the lowest form's, which needn't lie beside it, and leaves out the defect's formation. The migration dipole is the saddle's less the mean over the lowest form's orientations, and a positive migration volume means that pressure raises the barrier. Under biaxial strain the crystal is a film on the named plane with a free face, and under uniaxial stress a bar along the named direction with free sides, both by linear elasticity.", "notes": ["Another form lay within 0.15 eV of the lowest, and could fall below it under strain.", "This charge needn't be the stable one at a given Fermi level.", "Without strain, one such path runs only along one line, or any equivalent one, and the search found none as low that spreads further."], "host_crystal": {"space_group": "P2_1/c", "a_b_c_Å": {"r²SCAN": [5.113, 5.182, 5.295], "HSE06": [5.127, 5.174, 5.302], "PBEsol": [5.096, 5.177, 5.271]}, "β_in_r²SCAN_degrees": 99.5, "volume_per_atom_Å3": {"r²SCAN": 11.53, "HSE06": 11.56, "PBEsol": 11.43}, "bulk_modulus_GPa": {"r²SCAN": 195, "HSE06": 209, "PBEsol": 185}, "elastic_constants_in_r²SCAN_GPa": {"C11": 346, "C12": 180, "C13": 97, "C15": 48, "C22": 431, "C23": 173, "C25": -9, "C33": 280, "C35": 8, "C44": 96, "C46": -11, "C55": 100, "C66": 142}, "band_gap_eV": {"r²SCAN": 4.59, "HSE06": 5.72, "PBEsol": 3.97}, "gap_under_pressure_meV_per_GPa": {"r²SCAN": 5.4, "HSE06": 0.4, "PBEsol": 9.3}}, "lowest_form": {"charge": -3, "net_spin_μB": 0, "structure_in_r²SCAN": {"point_group_within_0.1_Å": "1", "in_words": "One Nb has 3 O at 1.81 to 1.96 Å and 4 O at 2.26 to 2.40 Å, and lies 0.24 Å from a site of Hf, which in the perfect crystal has 7 neighbours at a mean 2.15 Å. A site of Hf, which in the perfect crystal has 7 neighbours at a mean 2.15 Å, is empty, with 2 O at 2.13 to 2.17 Å and 5 O at 2.33 to 2.49 Å from its middle.", "nearest_atoms_Å": ["Nb -1.13 0.22 -1.02", "O 0.32 -0.86 -1.12", "O -0.73 0.84 0.68", "O -0.16 1.73 -1.82", "O -0.02 -1.88 1.72", "O -2.40 -1.32 0.03", "O -1.98 -1.24 -2.54", "O 1.86 1.35 2.59", "O -3.00 1.34 -0.17", "O -2.44 1.25 -2.76", "O 2.84 -1.46 -0.11", "O 2.33 1.46 -0.23", "O 2.42 -1.38 2.80"]}, "Bader_charges_and_volumes_in_r²SCAN": "Nb +2.81 e and 9.5 Å³; the perfect host's Hf +2.73 e and 9.8 Å³; the perfect host's O -1.36 e and 12.4 Å³", "elastic_dipole_eV": {"r²SCAN": [14.4, 0.8, 0.2, -0.1, -2.1, -0.4], "HSE06": [14.2, 1.3, -2.0, -0.1, -2.1, -0.4], "PBEsol": [15.0, -0.1, 2.4, -0.2, -2.3, -0.1]}, "relaxation_volume_Å3": {"r²SCAN": 5.5, "HSE06": 4.1, "PBEsol": 7.1}, "relaxation_volume_with_the_Fermi_level_at_the_conduction_band_Å3": {"r²SCAN": 2.9, "HSE06": 3.9, "PBEsol": 2.6}}, "saddle": {"charge": -3, "net_spin_μB": 0, "structure_in_r²SCAN": {"point_group_within_0.1_Å": "1", "in_words": "One Nb lies between the sites, with 3 O at 1.79 to 1.91 Å, 1 O at 2.06 Å and 1 O at 2.50 Å. A site of Hf, which in the perfect crystal has 7 neighbours at a mean 2.15 Å, is empty, with 1 O at 1.99 Å and 6 O at 2.15 to 2.41 Å from its middle. A site of Hf, which in the perfect crystal has 7 neighbours at a mean 2.15 Å, is empty, with 2 O at 1.92 to 2.04 Å, 1 O at 2.20 Å, 3 O at 2.40 to 2.43 Å and 1 O at 2.65 Å from its middle. The host's other largest moves are O by 0.94 Å, O by 0.43 Å and O by 0.33 Å.", "nearest_atoms_Å": ["Nb 0.13 -0.07 -0.47", "O 0.88 -0.36 1.12", "O -1.75 -0.13 -0.28", "O 1.39 0.57 -1.76", "O 1.87 -1.98 -0.72", "O -0.46 1.91 -0.33", "O 1.62 2.19 1.80", "O -0.57 -2.58 -2.57", "O -0.93 0.09 -2.74", "O -0.99 -2.62 0.20", "O -1.48 2.81 2.74", "O 0.39 0.51 3.77", "O -2.04 -0.15 2.65"]}, "Bader_charges_and_volumes_in_r²SCAN": "Nb +2.75 e and 10.4 Å³", "elastic_dipole_eV": {"r²SCAN": [22.8, -0.5, 6.9, -6.0, -1.0, 7.4], "HSE06": [22.5, -0.3, 6.4, -5.8, -1.3, 7.6], "PBEsol": [22.9, -0.8, 8.8, -5.5, -1.3, 7.1]}, "relaxation_volume_Å3": {"r²SCAN": 10.9, "HSE06": 9.4, "PBEsol": 12.7}, "relaxation_volume_with_the_Fermi_level_at_the_conduction_band_Å3": {"r²SCAN": 8.3, "HSE06": 9.2, "PBEsol": 8.2}}, "hop": {"largest_moves_between_its_ends": "Nb by (0.1, 1.9, 1.4) Å", "barrier_eV": {"r²SCAN": 3.27, "HSE06": 3.3, "PBEsol": 3.15}, "migration_dipole_eV": {"r²SCAN": [8.4, -1.3, 6.8, -6.0, 1.1, 7.4], "HSE06": [8.4, -1.6, 8.4, -5.8, 0.8, 7.6], "PBEsol": [8.0, -0.7, 6.5, -5.5, 1.0, 7.1]}, "migration_volume_Å3": {"r²SCAN": 5.5, "HSE06": 5.4, "PBEsol": 5.6}, "slopes_of_the_barrier": {"meV_per_%_of_biaxial_strain": {"(0 0 1)": {"r²SCAN": -3, "HSE06": 12, "PBEsol": -10}}, "meV_per_%_of_strain_under_uniaxial_stress": {"[1 0 0]": {"r²SCAN": -77, "HSE06": -76, "PBEsol": -71}}}, "classical_rates_with_an_assumed_prefactor_of_1e13_per_s": {"at_400_°C": {"log10_of_hops_per_s": {"r²SCAN": -11.4, "HSE06": -11.7, "PBEsol": -10.6}, "factor_at_1_GPa_of_pressure": {"r²SCAN": 0.55, "HSE06": 0.56, "PBEsol": 0.55}, "range_of_the_methods_in_decades": 1.2}, "at_1000_°C": {"log10_of_hops_per_s": {"r²SCAN": 0.1, "HSE06": -0.1, "PBEsol": 0.5}, "factor_at_1_GPa_of_pressure": {"r²SCAN": 0.73, "HSE06": 0.74, "PBEsol": 0.73}, "range_of_the_methods_in_decades": 0.6}}}, "agreement_of_the_methods": "Each of the defect's volumes and slopes has 3 methods. Of the 7 that aren't close to zero, they differ on the sign of 1 (the biaxial slope for the barrier on (0 0 1)), and their range is a median 26% of the largest size.", "series_in_r²SCAN": {"hydrostatic_pressure": {"volume_change_%": [-1.5, 0.0, 1.5], "pressure_GPa": [2.81, 0.0, -3.03], "lowest_form": {"mean_distance_from_Nb_to_its_3_nearest_O_Å": [1.874, 1.872, 1.872], "mean_distance_from_an_empty_site_of_Hf_to_its_neighbours_Å": [2.312, 2.331, 2.352]}, "saddle": {"mean_distance_from_Nb_to_its_3_nearest_O_Å": [1.858, 1.863, 1.865], "mean_distance_from_an_empty_site_of_Hf_to_its_neighbours_Å": [2.252, 2.266, 2.28]}, "barrier_eV": [3.354, 3.265, 3.152]}, "biaxial_strain_on_(0 0 1)": {"strain_%": [-2.0, -1.0, 0.0, 1.0, 2.0], "stress_GPa": [-8.93, -4.41, 0.0, 4.25, 8.31], "volume_change_per_unit_strain": 1.05, "lowest_form": {"mean_distance_from_Nb_to_its_3_nearest_O_Å": [1.861, 1.867, 1.872, 1.877, 1.881], "mean_distance_from_an_empty_site_of_Hf_to_its_neighbours_Å": [2.288, 2.31, 2.331, 2.352, 2.373]}, "saddle": {"mean_distance_from_Nb_to_its_3_nearest_O_Å": [1.843, 1.851, 1.863, 1.86, 1.854], "mean_distance_from_an_empty_site_of_Hf_to_its_neighbours_Å": [2.248, 2.26, 2.266, 2.272, 2.287]}, "barrier_eV": [3.3, 3.288, 3.265, 3.276, 3.276]}, "uniaxial_stress_along_[1 0 0]": {"strain_%": [-1.0, 0.0, 1.0], "stress_GPa": [-2.36, 0.0, 2.48], "volume_change_per_unit_strain": 0.52, "lowest_form": {"mean_distance_from_Nb_to_its_3_nearest_O_Å": [1.873, 1.872, 1.872], "mean_distance_from_an_empty_site_of_Hf_to_its_neighbours_Å": [2.326, 2.331, 2.337]}, "saddle": {"mean_distance_from_Nb_to_its_3_nearest_O_Å": [1.859, 1.863, 1.866], "mean_distance_from_an_empty_site_of_Hf_to_its_neighbours_Å": [2.263, 2.266, 2.269]}, "barrier_eV": [3.337, 3.265, 3.181]}}, "run_times": ["r²SCAN relaxation and search for lower states of the perfect supercell, in the DFT code (144 atoms): 178 s on 16 vCPUs (AMD EPYC).", "r²SCAN relaxation and search for lower states, in the DFT code (143 atoms): 223 s on 16 vCPUs (Intel Xeon).", "r²SCAN relaxations and searches for lower states under strain of the perfect supercell, in the DFT code, 3 runs (144 atoms): 237 to 475 s each on 16 vCPUs (AMD EPYC).", "r²SCAN relaxations and searches for lower states under strain, in the DFT code (143 atoms): 1,520 s on 16 vCPUs (Intel Xeon).", "r²SCAN saddle search and search for lower states, in the DFT code (143 atoms): 928 s on 16 vCPUs (Intel Xeon).", "r²SCAN saddle searches and searches for lower states under strain, in the DFT code (143 atoms): 3,989 s on 16 vCPUs (AMD EPYC).", "HSE06 relaxation and search for lower states of the perfect supercell, in the DFT code (144 atoms): 42 s on one H200.", "HSE06 relaxation and search for lower states, in the DFT code (143 atoms): 42 s on one H200.", "HSE06 saddle search and search for lower states, in the DFT code (143 atoms): 122 s on one H200.", "PBEsol relaxation and search for lower states of the perfect supercell, in the DFT code (144 atoms): 105 s on 8 vCPUs (AMD EPYC).", "PBEsol relaxation and search for lower states, in the DFT code (143 atoms): 252 s on 8 vCPUs (Intel Xeon).", "PBEsol saddle search and search for lower states, in the DFT code (143 atoms): 174 s on 8 vCPUs (AMD EPYC)."]}